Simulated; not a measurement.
{"formula": "FrFeCl3", "space_group": "C2/c", "property": "altermagnetism and spin splitting", "method": {"name": "r²SCAN+U+rVV10 (U = 2.5 eV on Fe)", "program": "dft", "known_error": "Its classing of a given order agreed with a second analysis for all 137 antiferromagnets in our tests, so it is as sure as the calculated order and structure."}, "notes": ["These values belong to the calculated collinear order, which may well not be the real one, and another order would have others.", "The values leave out spin–orbit coupling.", "The remaining notes are on the crystal's structure and ground state.", "Nearly all the compounds of Fr from which the hull is built are copies of like elements' compounds, so a missing competing phase is likelier than usual.", "In our tests on five chlorides and bromides, the gap in r²SCAN with a U was up to 1.5 eV too narrow.", "r²SCAN+U+rVV10 can choose the wrong magnetic order, or give one to a crystal that really has none.", "With a U, an order of the d orbitals can distort a crystal far more than it really does."], "structure": {"cell": {"a": 7.277, "b": 12.679, "c": 6.028, "beta": 90.97}, "sites": [["Fr", "4e", 0, 0.3328, 0.25], ["Fe", "4a", 0, 0, 0], ["Cl", "4e", 0, 0.8427, 0.25], ["Cl", "8f", 0.2355, 0.0783, 0.2448]], "relaxed_in": "r²SCAN+U+rVV10 (U = 2.5 eV on Fe)", "starting_structure": "a guess, made by putting other elements into another crystal's structure, with its cell estimated from like compounds, by learned potentials and a fit to DFT's volumes"}, "values": {"is_altermagnet": false, "largest_spin_moment_within_a_sphere_μB": 3.6, "best_other_order_less_best_altermagnet_meV_per_magnetic_atom": -1.1}, "ground_state": {"method": "r²SCAN+U+rVV10", "program": "dft", "energy_above_hull_meV_per_atom": 0, "magnetic_order": "antiferromagnetic"}, "notes_on_the_results": {"notes": ["In the calculated order, spins are parallel out to 3.01 Å, and opposed in all of the Fe–Fe pairs at 3.02 Å. The real crystal's pattern can be another.", "It isn't an altermagnet, since a translation takes one spin's atoms to the other's, which makes the two spins' bands the same at every k-point. Of the orders that were searched, the best altermagnet lies 1.1 meV per Fe higher. That compares the best order of each sort on the structure and k-points of the search's rougher runs, and so leaves out what each gains by relaxing.", "The remaining notes are on the crystal's structure and ground state.", "The crystal's relaxation began in space group P6_3/mmc with 10 atoms in the primitive cell, and didn't keep that symmetry."]}}